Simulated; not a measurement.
{"formula": "Pb2MgFeO6", "space_group": "R3", "property": "plasma frequency and Fermi velocity", "method": {"name": "r²SCAN+U (U = 2.5 eV on Fe)", "program": "The DFT code and BoltzTraP2 26.3.1", "known_error": "In our tests on 28 metals, its plasma frequencies missed the measured ones by 13% in the median and were mostly too high, most of all in the magnets Fe and FeSn, at 1.7 and 2.6 times the measured."}, "notes": ["BoltzTraP2 interpolated the bands from 454 irreducible k-points. The sums over the Fermi surface are at 300 K, without spin–orbit coupling. The plasma frequency is Drude's, unscreened. All electrons are taken to have one mean free path λ, which isn't calculated. Correlations that make electrons heavier are left out.", "These figures depend on the U, and this method can leave a real Mott insulator metallic.", "These are the figures of the magnetic order that is given, and can change much with that order.", "The remaining notes are on the crystal's structure and ground state.", "r²SCAN+U can choose the wrong magnetic order, or give one to a crystal that really has none."], "caution": "Some of these results are doubtful; see the notes after them.", "structure": {"cell": {"a": 5.456, "c": 14.334}, "sites": [["Pb", "3a", 0, 0, 0], ["Pb", "3a", 0, 0, 0.4912], ["Mg", "3a", 0, 0, 0.2158], ["Fe", "3a", 0, 0, 0.7128], ["O", "9b", 0.0486, 0.3572, 0.2833], ["O", "9b", 0.0734, 0.7269, 0.7793]], "relaxed_in": "r²SCAN+U (U = 2.5 eV on Fe)", "starting_structure": "a calculated one from the Alexandria database"}, "values": {"plasma_frequency_eV": 0.44, "rms_fermi_velocity_1e5_m_per_s": 1.61, "resistivity_times_mean_free_path_1e-16_ohm_m2": 670, "lowest_plasma_frequency_eV": 0.36, "highest_plasma_frequency_eV": 0.56, "resistivity_times_mean_free_path_along_best_axis_1e-16_ohm_m2": 495, "resistivity_times_mean_free_path_along_worst_axis_1e-16_ohm_m2": 814}, "ground_state": {"method": "r²SCAN+U", "program": "dft", "energy_above_hull_meV_per_atom": 73, "magnetic_order": "antiferromagnetic"}, "notes_on_the_results": {"notes": ["The plasma frequency is 0.36 eV in the ab plane and 0.56 along c, with a root mean square of 0.44. On their own k-mesh, these sums have 0.035 states per eV and atom at the Fermi level.", "The resistivity times λ is 814 × 10⁻¹⁶ Ω m² in the ab plane and 495 along c, with a harmonic mean of 670.", "In this method it has few carriers, whose number rests on a slight overlap of the bands, so these figures are only rough.", "The remaining notes are on the crystal's structure and ground state.", "The crystal comes out as a metal with its U, which suits insulators: a U favours moments, and an order of charges or orbitals that would open a gap can be missed."]}, "run_times": {"this_property": ["r²SCAN+U single point with band energies, 5 runs (20 atoms, 392 k-points, spin-polarised): from 42 s (bands at 58 k-points) to 2.4 min (bands at 320 k-points) on 16 vCPUs (Intel Xeon), summing to 9.2 min.", "BoltzTraP2, band interpolation and Boltzmann transport, 3 runs (20 atoms, 4 bands): from 2 s (58 irreducible k-points) to 4 s (454 irreducible k-points) on 4 vCPUs (AMD EPYC), summing to 8 s.", "Together these used 2.5 vCPU-hours."]}}